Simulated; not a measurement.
{"material": "amorphous Ga₇₅Zn₂₅ oxide", "family": "amorphous oxide semiconductors", "design": {"base": "Ga", "second": "Zn", "second_percent": 25, "third": null, "third_percent": 0, "fourth": null, "fourth_percent": 0}, "nominal_atomic_percent": {"Ga": 31.58, "O": 57.89, "Zn": 10.53}, "method": "One cell of this glass, which learned potentials quenched from the melt and DFT then relaxed. One cell's values scatter about the glass's. Springs kept the hot anions from pairing. So fast a quench leaves more disorder than a real glass has, and the composition may really crystallise or unmix. VASP then calculated the cells in r²SCAN+rVV10 at one k-point, without spin. A cell counts as relaxed if no force is over 0.15 eV/Å. A learned potential proposes how the ions follow a strain or a field, and directions in which it slides are pinned. That can leave one cell's modulus a fifth too high. The moduli are Voigt's averages, an upper bound. Neighbours are counted within 1.32 times the cation's usual distance to its three nearest anions, and their means are over the cations. The mean bond length averages each kind of bond's median. The formation energy is from the elements' crystals and molecules, whose runs had their own cutoff and k-meshes, with no correction. The electrons' responses are plain r²SCAN's. The spectrum is of independent electrons on a finer mesh, with the empty bands raised by HSE06's shift. Tauc's line is fitted where α is 30,000 to 200,000 per cm, and no gap is given where it ends well below the cells' lowest transitions. The index is at 633 nm, from ε∞ in a finite field, with that spectrum's dispersion.", "check_against_measurements": {"summary": "Against measurements on dense films and bulk glasses of oxides and oxynitrides, this method's mean error, and its root-mean-square error in a change, were: density 1% low and 5% (45 cases); Young's modulus 18% low and 21% (29 cases); index 1% high and 3% (34 cases); dielectric constant κ 3% low and 37% (76 cases); Tauc gap 13% low and 23% (31 cases, and 1 with no value). Over amorphous materials of all sorts, they were 1% high and 2% for 50 bond lengths, and 1% high and 13% for 53 coordination numbers. No formation energy or thermal conductivity was compared.", "properties": {"density": {"bar": "met", "least_change_taken_as_resolved": "12%"}, "Young's modulus": {"bar": "missed, with an error in a change of 21% (23% among films), against a bar of 11% and 64% for predicting no change", "least_change_taken_as_resolved": "26%"}, "refractive index": {"bar": "missed, with an error in a change of 4.1% among films, against a bar of 3.5% and 19% for predicting no change", "least_change_taken_as_resolved": "7%"}, "dielectric constant κ": {"bar": "missed, with an error in a change of 37% (45% among films), against a bar of 15% and 90% for predicting no change", "least_change_taken_as_resolved": "57%"}, "mean bond length": {"bar": "missed, with an error in a change of 2.7% among films, against a bar of 2% and 22% for predicting no change", "least_change_taken_as_resolved": "4%"}, "mean coordination number": {"bar": "missed, with an error in a change of 13% (15% among films), against a bar of 10% and 69% for predicting no change", "least_change_taken_as_resolved": "17%"}}}, "atoms_in_the_cell": {"Ga": 32, "O": 58, "Zn": 10}, "density_g_per_cm3": 5.129, "youngs_modulus_gpa": 93.01, "mean_coordination": 4.333, "mean_bond_length_angstrom": 1.898, "formation_energy_ev_per_atom": -1.91, "bulk_modulus_gpa": 84.552, "shear_modulus_gpa": 35.321, "failures": [], "structure_from_the_learned_potential": {"cubic_cell_side_angstrom": 10.772, "positions_angstrom": {"Ga": [[2.432, 8.399, 8.471], [3.076, 5.897, 3.092], [0.411, 4.558, 4.243], [0.086, 7.424, 10.415], [5.21, 0.682, 8.627], [1.898, 3.307, 1.57], [2.17, 0.195, 3.262], [3.974, 7.38, 0.197], [7.168, 1.12, 4.08], [7.727, 6.304, 6.78], [5.494, 5.028, 0.829], [4.079, 2.08, 3.72], [9.508, 4.335, 0.672], [1.751, 8.182, 2.215], [2.047, 0.877, 8.568], [10.251, 10.735, 10.195], [7.004, 8.432, 4.091], [8.668, 3.343, 5.767], [6.822, 7.851, 1.317], [7.341, 9.914, 9.536], [8.06, 5.459, 3.373], [9.617, 9.339, 2.094], [2.752, 3.563, 6.494], [10.019, 1.965, 2.771], [10.277, 2.818, 8.853], [7.952, 6.528, 9.746], [5.315, 4.56, 4.296], [10.679, 10.386, 5.027], [8.421, 0.72, 7.242], [7.124, 3.324, 9.494], [9.862, 7.422, 4.817], [4.612, 7.173, 5.924]], "O": [[9.637, 6.0, 10.604], [1.732, 9.969, 7.87], [9.287, 2.387, 7.394], [5.84, 2.162, 3.26], [5.844, 10.725, 10.229], [8.577, 7.247, 8.128], [0.109, 7.39, 6.37], [8.284, 1.449, 2.644], [4.654, 4.787, 2.468], [8.109, 7.526, 5.365], [10.461, 8.996, 9.529], [7.129, 10.215, 4.673], [2.747, 1.908, 2.411], [6.936, 6.136, 0.553], [0.515, 1.374, 9.505], [1.655, 9.835, 5.015], [7.847, 9.014, 2.342], [4.489, 5.797, 10.199], [3.528, 8.75, 9.867], [0.4, 0.847, 3.704], [0.003, 3.138, 1.472], [4.429, 10.749, 7.161], [6.946, 10.405, 7.718], [9.704, 10.299, 6.551], [2.727, 6.79, 1.423], [2.146, 1.878, 6.984], [7.664, 8.346, 10.393], [8.257, 4.254, 1.995], [2.502, 9.816, 1.875], [7.111, 4.462, 4.641], [6.853, 6.819, 3.069], [9.918, 3.197, 4.308], [1.86, 7.234, 3.79], [2.668, 3.796, 0.032], [9.022, 5.014, 6.447], [7.108, 5.045, 8.826], [3.533, 1.054, 9.647], [5.879, 6.265, 6.879], [10.106, 9.008, 3.886], [10.186, 0.065, 1.236], [5.086, 8.425, 1.235], [1.789, 4.526, 2.998], [4.119, 5.931, 4.665], [1.331, 4.63, 5.846], [3.494, 4.276, 8.066], [5.999, 3.326, 0.284], [0.439, 4.35, 8.674], [4.073, 3.334, 5.092], [3.663, 0.454, 4.353], [0.08, 8.039, 1.404], [7.651, 1.798, 5.72], [5.341, 8.507, 4.997], [1.503, 6.933, 9.318], [8.708, 0.37, 9.288], [3.133, 7.576, 6.945], [5.812, 2.457, 8.563], [8.876, 3.158, 10.125], [9.882, 5.9, 3.774]], "Zn": [[5.15, 5.287, 8.36], [4.066, 2.951, 9.746], [5.787, 10.055, 6.08], [0.055, 5.481, 7.167], [9.906, 8.658, 7.666], [1.856, 7.968, 5.554], [2.846, 0.17, 6.132], [4.192, 10.122, 0.38], [2.129, 5.039, 9.396], [7.041, 2.68, 1.783]]}}, "structure_relaxed_by_dft": {"cubic_cell_side_angstrom": 10.727, "positions_angstrom": {"Ga": [[2.426, 8.384, 8.427], [3.066, 5.851, 3.078], [0.396, 4.52, 4.226], [0.077, 7.405, 10.377], [5.176, 0.64, 8.608], [1.896, 3.279, 1.548], [2.176, 0.168, 3.251], [3.947, 7.356, 0.189], [7.125, 1.126, 4.066], [7.72, 6.285, 6.76], [5.45, 4.979, 0.803], [4.06, 2.069, 3.68], [9.467, 4.316, 0.682], [1.735, 8.134, 2.203], [2.024, 0.869, 8.515], [10.202, 0.01, 10.177], [6.971, 8.406, 4.073], [8.618, 3.345, 5.733], [6.783, 7.794, 1.325], [7.304, 9.878, 9.535], [8.034, 5.421, 3.364], [9.562, 9.327, 2.104], [2.739, 3.556, 6.459], [9.977, 1.908, 2.706], [10.241, 2.837, 8.82], [7.928, 6.495, 9.705], [5.308, 4.504, 4.276], [10.643, 10.372, 5.028], [8.35, 0.739, 7.221], [7.108, 3.281, 9.399], [9.832, 7.395, 4.799], [4.598, 7.149, 5.883]], "O": [[9.601, 5.977, 10.576], [1.659, 9.923, 7.815], [9.224, 2.411, 7.375], [5.825, 2.215, 3.248], [5.809, 10.688, 10.248], [8.582, 7.233, 8.107], [0.123, 7.387, 6.356], [8.229, 1.4, 2.608], [4.631, 4.744, 2.45], [8.076, 7.504, 5.342], [10.412, 8.998, 9.526], [7.115, 10.179, 4.685], [2.749, 1.862, 2.364], [6.9, 6.081, 0.538], [0.522, 1.4, 9.483], [1.666, 9.79, 4.97], [7.788, 9.002, 2.338], [4.465, 5.78, 10.124], [3.533, 8.742, 9.815], [0.427, 0.869, 3.704], [0.01, 3.114, 1.443], [4.368, 10.602, 7.173], [6.892, 10.344, 7.712], [9.661, 10.295, 6.546], [2.686, 6.732, 1.395], [2.12, 1.863, 6.926], [7.633, 8.304, 10.374], [8.203, 4.207, 1.992], [2.499, 9.766, 1.832], [7.1, 4.452, 4.673], [6.82, 6.775, 3.056], [9.854, 3.161, 4.268], [1.848, 7.189, 3.778], [2.701, 3.798, 0.039], [9.027, 5.015, 6.407], [7.099, 5.017, 8.751], [3.505, 1.047, 9.604], [5.873, 6.292, 6.864], [10.058, 8.996, 3.886], [10.154, 0.125, 1.275], [5.044, 8.372, 1.271], [1.791, 4.468, 2.997], [4.107, 5.88, 4.654], [1.327, 4.627, 5.822], [3.497, 4.247, 8.031], [5.956, 3.282, 0.23], [0.464, 4.359, 8.657], [4.055, 3.293, 5.081], [3.709, 0.421, 4.316], [0.054, 8.025, 1.412], [7.58, 1.803, 5.714], [5.28, 8.489, 4.923], [1.495, 6.922, 9.277], [8.649, 0.407, 9.275], [3.128, 7.526, 6.926], [5.801, 2.408, 8.468], [8.837, 3.141, 10.091], [9.853, 5.881, 3.734]], "Zn": [[5.137, 5.272, 8.301], [4.072, 2.929, 9.691], [5.745, 10.007, 6.051], [0.078, 5.494, 7.157], [9.904, 8.666, 7.652], [1.868, 7.931, 5.533], [2.851, 0.173, 6.084], [4.143, 10.09, 0.436], [2.156, 5.045, 9.375], [7.003, 2.626, 1.719]]}}, "run_times": ["melt and quench on the learned potential PET-MAD-S 1.6 (with VASP's single points, to correct its pressure), 6 runs (100 to 102 atoms): 2,151 to 4,289 s each on 16 vCPUs (AMD EPYC, Intel Xeon).", "r²SCAN+rVV10 relaxation in VASP, 6 runs (100 to 102 atoms): 548 to 3,195 s each on 16 vCPUs (AMD EPYC, Intel Xeon).", "r²SCAN response to a field in VASP, 4 runs (100 to 102 atoms): 1,800 to 3,352 s each on 16 vCPUs (AMD EPYC, Intel Xeon).", "r²SCAN+rVV10 force constants in VASP, 4 runs (100 to 102 atoms): 1,301 to 2,912 s each on 16 vCPUs (AMD EPYC).", "r²SCAN+rVV10 elastic constants in VASP, 6 runs (100 to 102 atoms): 1,934 to 4,534 s each on 16 vCPUs (AMD EPYC).", "HSE06 levels in VASP, 4 runs (100 to 102 atoms): 362 to 382 s each on 16 vCPUs (AMD EPYC, Intel Xeon).", "r²SCAN optical spectrum in VASP, 4 runs (100 to 102 atoms): 2,249 to 2,847 s each on 16 vCPUs (AMD EPYC, Intel Xeon)."]}